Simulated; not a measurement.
{"formula": "MgCdTe2", "space_group": "R3m", "property": "point defect", "of": {"defect": "Pm on Cd's site"}, "method": {"name": "HSE06 supercell at one k-point, with the atoms held where r²SCAN+rVV10 left them after a search in PBEsol, and corrected for its size, with the 4f electrons of Pm held in the core, as many as Pm³⁺ has", "program": "VASP 6.6.1, with our DFT code for the band gap and the permittivities, and pydefect 0.10.1 for the correction", "known_error": "This sort of defect wasn't checked systematically, but donors' levels deeper than 0.1 eV were 0.3 eV from measured ones on average, and anion vacancies' 0.5 eV; any level at which the 4f shell of Pm gains or loses an electron is missing, and so is any charge that needs one."}, "notes": ["Charges from +1 to −3 were calculated, in a supercell of 48 atoms whose images lie 12.1 Å apart. There, at one mean-value k-point, away from Γ, VASP relaxed 19 defect structures with PBEsol, and then, with r²SCAN+rVV10, the best at each charge that the defect held. A relaxation stops, often at its first step in the second functional, once it is predicted to gain under 4 meV more in the first or 8 meV in the second, and that gain is counted. One that runs out of steps may have up to 50 meV left. The size correction (after Kumagai and Oba) uses a static permittivity of 8.6 to 8.7 by axis.", "Only the nearest neighbours are listed, so longer bonds may be left out.", "A shallow level's depth isn't the hybrid's own, since the model takes its mass and permittivity from the study in r²SCAN.", "The remaining notes are on the crystal's structure and ground state.", "The gap in r²SCAN+rVV10 is typically 20 to 30% too narrow, by our tests.", "With spin–orbit coupling a gap in r²SCAN+rVV10 is usually too narrow, so it needn't be nearer the real one than the gap without."], "caution": "Some of these results are doubtful; see the notes after them.", "values": {"host_band_gap_eV": 2.22, "stable_charges": [1, 0], "transition_levels": [{"charges": "+1/0", "above_valence_band_eV": 2.19, "below_conduction_band_eV": 0.03, "kind": "shallow donor"}]}, "structure": {"cell": {"a": 4.585, "c": 22.399}, "sites": [["Mg", "3a", 0, 0, 0], ["Cd", "3a", 0, 0, 0.4986], ["Te", "3a", 0, 0, 0.3725], ["Te", "3a", 0, 0, 0.8755]], "relaxed_in": "r²SCAN+rVV10", "starting_structure": "a calculated one from the Alexandria database"}, "ground_state": {"method": "r²SCAN+rVV10", "program": "our DFT code", "energy_above_hull_meV_per_atom": 2, "magnetic_order": "none"}, "notes_on_the_results": {"notes": ["VASP then ran HSE06 on three of the defect's structures and on the perfect cell, with the atoms held. Those are the states that were stable in r²SCAN or might become so, and the hybrid hasn't tested any other charge. The valence-band top is the perfect cell's highest level, moved by r²SCAN's step from its k-point to the true top, and the gap of 2.2 eV is HSE06's by our DFT code. These values leave out spin–orbit coupling, which narrows the ground state's gap by 0.26 eV.", "As the Fermi level rises through the gap, the defect's charge goes from +1 to 0. (+1/0) is shallow: no deeper state of its electron was found, and a hydrogen-like model with a calculated band mass of 0.15 free-electron masses binds it by roughly 0.027 eV. No negative state was found to be stable in the gap (though the crossing (+1/−1) lies only 0.05 eV inside the conduction band).", "Counting from the valence-band top, the study from r²SCAN+rVV10's energies, in the same gap, has (+1/−1) at 2.15 eV.", "At a charge of +1, it has 4 Te at 3.00 Å, where Cd had 4 Te at 2.82 Å.", "At a charge of −3 at least one starting structure didn't settle, or rearranged the whole cell, and is left out. The 4f electrons of Pm are held in the core, so any band edge, level or trapping that they would bring is left out."]}, "run_times": {"this_property": ["Our DFT code, r²SCAN single point, 2 runs (4 atoms): 4 s (64 k-points) and 8 s (256 k-points) on 4 vCPUs (AMD EPYC).", "Our DFT code, r²SCAN single point with band energies, 3 runs (4 atoms): from 4 s (196 k-points, bands at 4 k-points) to 11 s (64 k-points, bands at 68 k-points) on 4 vCPUs (AMD EPYC), summing to 20 s.", "Our DFT code, HSE06 single point (4 atoms, 64 k-points): 15 s on 16 vCPUs (AMD EPYC).", "Our DFT code, r²SCAN DFPT Γ-point phonons, permittivity and Born charges with their ground state (4 atoms, 108 k-points, 500-point k-mesh for the density and further k-points of its own for the field's response): 48 s on 4 vCPUs (AMD EPYC).", "pydefect, finite-size charge corrections, 27 runs: 2 to 4 s each on 4 vCPUs, summing to 71 s.", "Its runs, timed or not, include those on the perfect crystal, and the semilocal search for the defect's structures."]}}